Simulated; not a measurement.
{"formula": "Rh8SbTe2", "space_group": "Immm", "property": "Mössbauer parameters", "of": {"nucleus": "121Sb"}, "method": {"name": "r²SCAN", "program": "dft", "known_error": "In our tests its isomer shifts missed 16 measured ones by 0.5 mm/s on average, and its quadrupole couplings missed 83 measured ones of various elements, three of them Sb's, by 10% in the median."}, "notes": ["The parameters are for atoms at rest. Velocities are for the γ ray of 37.13 keV. The coupling is eQVzz, for the ground level's tabulated quadrupole moment Q of −543 mb (Stone, IAEA, INDC(NDS)-0833, 2021).", "The isomer shift is against InSb, from the density at the nucleus by a straight line that is fitted to the measured shifts of 16 sites. In our tests that line put InSb itself at +0.47 mm/s, and not at zero. How well it ranks similar crystals hasn't been tested.", "Spin–orbit coupling is left out, which can move the gradients at and beside Sb and Te. In our tests it moved some heavy elements' by next to nothing, and Bi's in Bi₂Se₃ by over half."], "caution": "Some of these results are doubtful; see the notes after them.", "structure": {"cell": {"a": 3.916, "b": 7.397, "c": 12.232}, "sites": [["Rh", "4g", 0, 0.2583, 0], ["Rh", "4i", 0, 0, 0.1596], ["Rh", "8l", 0, 0.2424, 0.3297], ["Sb", "2b", 0, 0.5, 0.5], ["Te", "4j", 0.5, 0, 0.3423]], "relaxed_in": "r²SCAN", "starting_structure": "a calculated one from the Alexandria database"}, "values": {"sites": {"Sb": {"isomer_shift_mm_per_s": 3.05, "quadrupole_coupling_mm_per_s": 0.56, "Vzz_1e21_V_per_m2": -1.29, "asymmetry": 0.61, "Vzz_axis": "along b"}}}, "ground_state": {"method": "r²SCAN", "program": "dft", "energy_above_hull_meV_per_atom": 92, "magnetic_order": "none"}, "notes_on_the_results": {"notes": ["At Sb, a coarser mesh of k-points changes the quadrupole coupling by 0.03 mm/s.", "By Löwdin's projections, Sb's valence shell holds 1.48 s and 3.19 p electrons, of which the p orbital along the axis of Vzz holds 1.10 electrons, and the two across it 1.05 each on average. These counts move charge from anions to cations, so they compare only between sites with like neighbours, and to about 0.03 electron. In our tests an imbalance of under 0.2 electron followed the gradient poorly. In a few test crystals an s electron was worth about −19 mm/s of shift, and a p electron +1."]}, "run_times": {"this_property": ["r²SCAN single point with electric field gradients (11 atoms, 1,080 k-points): 14 s on 16 vCPUs (AMD EPYC).", "r²SCAN single point with electric field gradients (11 atoms, 540 k-points): 19 s on 4 vCPUs (AMD EPYC).", "r²SCAN single point (11 atoms, 480 k-points): 30 s on 4 vCPUs (AMD EPYC).", "Together these used 7.0 vCPU-minutes."]}}